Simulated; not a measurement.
{"formula": "KScSeS", "space_group": "R3m", "property": "spin–orbit splittings at the band edges", "method": {"name": "r²SCAN with spin–orbit coupling", "program": "dft", "known_error": "In our tests on 11 semiconductors with no atom heavier than tellurium, r²SCAN's split-off energies were typically 5% under the measured ones (in Carrier and Wei, arXiv:cond-mat/0403409), while its gaps are usually too narrow, and its spin splittings have had only one test against measurement (Sakano et al., arXiv:1205.3005)."}, "notes": ["The bands, and so the gap, were made self-consistent with spin–orbit coupling, with no atom moved.", "Coordinates of k are in the reciprocal axes of the conventional cell.", "The remaining notes are on the crystal's structure and ground state.", "The gap in r²SCAN is typically 20 to 30% too narrow, by our tests."], "caution": "Some of these results are doubtful; see the notes after them.", "structure": {"cell": {"a": 3.908, "c": 22.232}, "sites": [["K", "3a", 0, 0, 0], ["Sc", "3a", 0, 0, 0.4939], ["Se", "3a", 0, 0, 0.2291], ["S", "3a", 0, 0, 0.7661]], "relaxed_in": "r²SCAN", "starting_structure": "a calculated one from the Open Quantum Materials Database"}, "values": {"r²SCAN_gap_without_the_coupling_eV": 1.84, "r²SCAN_gap_with_the_coupling_eV": 1.74, "valence_top_at": "Γ", "conduction_bottom_at": "zone-boundary point k = (0, 0.5, 1)", "valence_spin_splitting_meV": 0, "valence_spin_splitting_coefficient_α_eV_Å": "under 0.05", "conduction_spin_splitting_meV": 0, "conduction_spin_splitting_coefficient_α_eV_Å": "under 0.05"}, "ground_state": {"method": "r²SCAN", "program": "dft", "energy_above_hull_meV_per_atom": 6, "magnetic_order": "none"}, "notes_on_the_results": {"notes": ["Without the coupling, the valence edge at Γ has three levels within 562 meV. With it, the second pair of levels there lies 175 meV lower than the first, and the third 698 meV lower. The closest fit to one threefold level has a split-off energy of 299 meV. That doesn't count as a value, since levels so far apart may be unrelated, and fit by chance.", "Without the coupling, the conduction edge isn't a threefold level that lies clear of the other bands, so it gets no split-off energy.", "Spins at the valence edge: the band's two branches lie within 1 meV of each other. Near Γ they have no splitting that is linear in k, or one with a coefficient under 0.05 eV Å.", "Spins at the conduction edge: the band's two branches lie within 1 meV of each other. Near the zone-boundary point k = (0, 0.5, 1) they have no splitting that is linear in k, or one with a coefficient under 0.05 eV Å. The fit gives about 0.029, which is too small to be resolved here."]}, "run_times": {"this_property": ["r²SCAN+SOC single point with band energies (4 atoms, 100 k-points, with a search for the band edges over many further k-points): 9 s on 16 vCPUs (Intel Xeon)."]}}